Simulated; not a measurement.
{"formula": "Zn5Ga4Al", "space_group": "Pmmn", "property": "electric field gradients and quadrupole couplings", "method": {"name": "r²SCAN", "program": "dft", "known_error": "In our tests on 74 crystals, 83 quadrupole couplings of various elements lay typically 10% from the measured ones, and within 25% four times in five, though small ones can be far off."}, "notes": ["The gradients are for atoms at rest. Vzz is the tensor's principal value of largest size. A coupling is the size of eQVzz/h, for the isotope's tabulated quadrupole moment Q (Stone, IAEA, INDC(NDS)-0833, 2021). A site's number counts its element's sites in the structure's order."], "caution": "Some of these results are doubtful; see the notes after them.", "structure": {"origin_choice": 2, "cell": {"a": 7.989, "b": 9.201, "c": 4.512}, "sites": [["Zn", "2a", 0.25, 0.25, 0.233], ["Zn", "8g", 0.081, 0.5076, 0.2494], ["Ga", "4e", 0.25, 0.0945, 0.753], ["Ga", "4f", 0.5664, 0.25, 0.4008], ["Al", "2b", 0.25, 0.75, 0.1005]], "relaxed_in": "r²SCAN", "starting_structure": "a calculated one from the Alexandria database"}, "values": {"sites": {"Zn1": {"Vzz_1e21_V_per_m2": 0.89, "asymmetry": 0.71, "isotope": "67Zn", "quadrupole_coupling_size_MHz": 2.62, "highest_NQR_line_MHz": 0.727}, "Zn2": {"Vzz_1e21_V_per_m2": 0.82, "asymmetry": 0.92, "isotope": "67Zn", "quadrupole_coupling_size_MHz": 2.41, "highest_NQR_line_MHz": 0.646}, "Ga1": {"Vzz_1e21_V_per_m2": -3.27, "asymmetry": 0.25, "isotope": "69Ga", "quadrupole_coupling_size_MHz": 13.5, "highest_NQR_line_MHz": 6.83}, "Ga2": {"Vzz_1e21_V_per_m2": -4.77, "asymmetry": 0.26, "isotope": "69Ga", "quadrupole_coupling_size_MHz": 19.7, "highest_NQR_line_MHz": 9.97}, "Al": {"Vzz_1e21_V_per_m2": -0.58, "asymmetry": 0.58, "Vzz_axis": "along c", "isotope": "27Al", "quadrupole_coupling_size_MHz": 2.05, "highest_NQR_line_MHz": 0.581}}}, "ground_state": {"method": "r²SCAN", "program": "dft", "energy_above_hull_meV_per_atom": 82, "magnetic_order": "none"}, "notes_on_the_results": {"notes": ["By Löwdin's projections, Al's p orbital along the axis of Vzz holds 0.73 electrons, and the two across it 0.86 each on average. These counts move charge from anions to cations, so they compare only between sites with like neighbours, and to about 0.03 electron. In our tests an imbalance of under 0.2 electron followed the gradient poorly.", "At Zn1, Zn2, Ga1 and Ga2, a coarser mesh of k-points may change the gradient by up to a quarter, or by 0.04 × 10²¹ V/m² where it is small.", "Where the asymmetry is near 1, Vzz's sign and axis say little."]}, "run_times": {"this_property": ["r²SCAN single point with electric field gradients, 2 runs (20 atoms): 22 s (270 k-points) and 35 s (588 k-points) on 16 vCPUs (Intel Xeon).", "r²SCAN single point (20 atoms, 270 k-points): 44 s on 16 vCPUs (Intel Xeon).", "Together these used 27 vCPU-minutes."]}}